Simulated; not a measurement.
{"formula": "GaTiSbO6", "space_group": "P4_2nm", "property": "elastic stiffness", "method": {"name": "r²SCAN, from the stresses under strains of about 1% with the atoms relaxed, at 0 K", "program": "dft", "known_error": "In our tests of r²SCAN on semiconductors and insulators without moments, the bulk modulus was typically 6% from the measured one (167 crystals), and the shear modulus 4%, mostly too high (57)."}, "notes": ["The constants are the independent ones, in Voigt's notation, with x along a and y in the plane of a and b.", "The first three moduli are a polycrystal's, as Hill's means of Reuss's and Voigt's bounds, and they give the sound speeds and the Debye temperature. The hydrostatic bulk modulus is a single crystal's, in the limit of zero pressure. The minimum conductivity is Cahill's estimate of what vibrations alone would carry in the same solid fully disordered, at high temperature, and isn't the crystal's.", "An elastically stable crystal can still have unstable vibrations.", "The values leave out spin–orbit coupling.", "The remaining notes are on the crystal's structure and ground state.", "The gap in r²SCAN is typically 20 to 30% too narrow, by our tests."], "values": {"bulk_modulus_GPa": 221, "shear_modulus_GPa": 114, "young_modulus_GPa": 291, "poisson_ratio": 0.28, "elastically_stable": true, "elastic_constants_GPa": {"C11": 284, "C12": 180, "C13": 159, "C33": 460, "C44": 117, "C66": 216}, "density_g_per_cm3": 5.81, "hydrostatic_bulk_modulus_GPa": 218, "bulk_modulus_bounds_GPa": [218, 225], "shear_modulus_bounds_GPa": [102, 125], "universal_anisotropy_index": 1.2, "bulk_over_shear_modulus": 1.95, "young_moduli_along_x_y_z_GPa": [161, 161, 351], "linear_compressibilities_along_x_y_z_per_TPa": [1.85, 1.85, 0.89], "longitudinal_sound_speed_km_per_s": 8.01, "transverse_sound_speed_km_per_s": 4.42, "mean_sound_speed_km_per_s": 4.93, "debye_temperature_K": 667, "minimum_lattice_thermal_conductivity_W_per_m_K": 1.9}, "structure": {"cell": {"a": 4.601, "c": 9.058}, "sites": [["Ga", "2a", 0, 0, 0], ["Ti", "2a", 0, 0, 0.3315], ["Sb", "2a", 0, 0, 0.6673], ["O", "4c", 0.1945, 0.1945, 0.1687], ["O", "4c", 0.1947, 0.1947, 0.4989], ["O", "4c", 0.197, 0.197, 0.8333]], "relaxed_in": "r²SCAN", "starting_structure": "a calculated one from the Alexandria database"}, "ground_state": {"method": "r²SCAN", "program": "dft", "energy_above_hull_meV_per_atom": 12, "magnetic_order": "none"}, "run_times": {"this_property": ["r²SCAN relaxation in a fixed cell for the elastic constants, 4 runs (18 atoms, 100 k-points): from 15 s (5 steps) to 25 s (6 steps) on 16 vCPUs (AMD EPYC), summing to 84 s."]}}